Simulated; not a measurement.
{"property": "capture of carriers at a defect's level", "host": "monoclinic HfO₂", "formula": "HfO2", "space_group": "P2_1/c", "defect": "Lu on a site of Hf next to an interstitial Li", "symbol": "Lu_Hf–Li_i", "level": "(0/-1)", "series": ["Capture at the levels of Lu_Hf–Li_i in monoclinic HfO₂", "Capture at the (0/-1) level of Lu_Hf in monoclinic HfO₂, alone and with a neighbouring defect", "Capture at the (0/-1) level of Li_i in monoclinic HfO₂, alone and with a neighbouring defect"], "method": "Every value is calculated by DFT, and not measured, in our plane-wave PAW DFT code. Each is under its method's name: the screened hybrid HSE06; DD-r²SCAN, which is r²SCAN with a share of 1/ε∞ = 0.22 of unscreened exact exchange; the middle-range hybrid HISS; or plain r²SCAN, whose gap is too narrow. The cell has 144 sites, on r²SCAN's lattice, with one mean-value k-point and smooth cutoffs centred on 510 eV (HSE06 and HISS) and 540 eV (DD-r²SCAN and r²SCAN). Each charge's start came from a search of many sites, shapes and spins in r²SCAN and HSE06, on an earlier build. HSE06 relaxed those starts. To find two states that a downhill path joins, one charge's structure is then given the other charge and relaxed. Each method relaxed both states at those spins, and followed each along the line through the minima, with closed shells kept unpolarised. Lower electronic states were searched for at both minima's structures, and not at the other points. The points take a looser SCF tolerance than the default, which moved a test's energy by under 0.2 meV. Where the carrier leaves its orbital on the defect, the difference of the two curves is extended as a straight line. Levels have Kumagai and Oba's correction (Phys. Rev. B 89, 195205), and count from that method's own band edges. The ions beyond the cell are added, as a second vibration that a point charge displaces, to the relaxation energies, Huang–Rhys factors, light, barriers and cross-sections. Cross-sections follow Alkauskas, Yan and Van de Walle (Phys. Rev. B 90, 075202), on each method's anharmonic curves. All take HSE06's electron–phonon coupling with the bands within 26 meV of the edge, uncorrected for the cell's charge, and a point charge's Sommerfeld factor at HSE06's harmonic mean mass. That analysis is by our own code. There is no spin–orbit coupling, dispersion term, vibrational entropy or narrowing of the gap by vibrations.", "lab_check": {"result": "This kind missed most of the marks that were set before it was compared with measurements. Only its levels passed. The figures are HSE06's, mostly for Si, Ge and GaN, and no gate oxide or silicon nitride was checked.", "levels": "Passed in HSE06 and DD-r²SCAN, and missed in the other two. 55 of 57 were found, and missed by 0.13 eV on average (10% of the gap), and by up to 0.67. DD-r²SCAN's missed by 0.13, HISS's by 0.18 and r²SCAN's by 0.28. Differences within a host missed by 0.14 eV, which is 90% of their mean size, though those over 0.2 eV had the right sign in 93% of pairs. The only three in oxides (Ga₂O₃ and ZnO) were all about 0.4 eV too shallow (34 to 71% of their depth). HSE06's gaps of GaN and AlN are 8% too narrow, and the other hybrids' 5 to 16% too wide. Oxides' gaps may be further off.", "relaxation_energies": "Missed. 20 were too large by 0.17 eV on average (53% of the measured mean), as an offset and not a factor, and the other hybrids' were larger still. In GaN about 0.07 eV of that comes from how the measured ones are defined. Changes within a host were good to 28%, and those over 0.1 eV had the right sign in 96% of pairs. Ten phonon energies were 37% too low, largely as they leave out the ions beyond the cell.", "light": "Missed. All 16 energies were too low, by 0.45 eV on average (17%; DD-r²SCAN's missed by 12% and HISS's by 11%) and by up to 1.3 in ZnO, though changes over 0.2 eV within a host all had the right sign. Ten widths in GaN were within 11% on average, but their order was unreliable.", "cross_sections": "Missed badly. 30 of 44 got a value. The 16 that release under three times their relaxation energy were off by a median factor of 10, and by up to 10⁵. The other 14 were off by a median factor of about 6,000, and by up to 10¹⁰ or more, nearly all too low, as were all 7 at attractive centres.", "barriers": "Missed. The cross-sections' own had a value for only 11, which missed by 0.02 eV on average, or as much as their size. Of the 16 classical barriers on the curves, 8 were under 0.1 eV, and the rest were 0.12 to 2.3 eV. So a high barrier or a small cross-section here doesn't show that the real capture is slow."}, "known_error": "A random sample, of 69 levels of 25 defects, was repeated in HSE06 in a cell about twice as large, at one k-point. In gaps over 2 eV the levels moved by 0.3% of the gap on average, the relaxation energies by 1.5% of their mean and the barriers by 5% of theirs. In narrower gaps those were 1.3%, 7% and 27%, the last mostly in a few cases. Cross-sections typically moved under twofold, but at worst by over 10⁵ (in Ge). By the later, fuller set of those repeats, about one in nine distances between the minima, and one in seven Huang–Rhys factors, moved by 10% or more. Searching 26 crossings in all coordinates changed their barriers by about 20% of their mean, and lowered 5 by over 0.1 eV. In a small cell, VASP's HSE06 repeated 172 sums of the two relaxation energies to 0.3% of their mean in the wider gaps, and to 0.5% in the narrower. In one more it ended in another electronic state, and was 55% higher. A barrier that rests on an extended curve is rough. Searching 61 defects again, with three times the random moves, found a lower state at 7 of their 183 stable charges (4%).", "definitions": "Q is the mass-weighted distance along the straight line from the higher charge's minimum (x = 0) to the lower's (x = 1). A charge's relaxation energy is its energy at the other's structure above its own minimum. Its phonon energy is from the cell's curvature along Q about that minimum, and its Huang–Rhys factor counts the phonons in its relaxation. A barrier on the curves is the least classical energy at which the two states meet, with the carrier at its band's edge. Tunnelling or a crossing off the line can make a real activation energy far lower, and a repulsive centre's field adds to it. Marcus's is (released − λ)²/4λ, for the mean relaxation energy λ, where the two are within twofold. A capture is inverted if it releases more than the final charge's relaxation energy. Light's energies are vertical ones, between the level and that band's edge. They're given where they lie in the gap and both charges keep the carrier on the defect, and don't show that it glows. A width is at half height, for a Gaussian. It takes one vibration along the line for all those in the cell, and so is narrower than they would give wherever soft and stiff ones both take part. A cross-section is for direct capture by many phonons alone, into one final structure, and is the coefficient over √(3kT/m), with the density-of-states mass. It leaves out capture through excited or hydrogen-like states, other vibrations, Auger capture and light, so a real one can be far larger. The carrier is taken to be in its band, though many oxides trap holes by themselves. A host's atom between the sites, with an empty site beside it, has sometimes just swung aside by about 1 Å, with its bonds whole. A small v is a vacancy.", "notes_with_values_in_HSE06_unless_they_name_another_method": ["In this host HSE06 traps a hole with no defect, about 0.11 eV from its band's edge. So a defect binds one only by as much as its level is deeper than that.", "Some of these results are doubtful; see the notes after them."], "band_gap_eV": {"HSE06": 5.72, "DD-r²SCAN": 6.58, "HISS": 6.58, "r²SCAN": 4.59}, "level_above_valence_band_eV": {"HSE06": 5.58, "DD-r²SCAN": 6.09, "HISS": 6.35, "r²SCAN": 4.71}, "distance_between_the_minima_u½Å": {"HSE06": 2.29, "DD-r²SCAN": 2.42, "HISS": 2.42, "r²SCAN": 2.07}, "longest_move_of_an_atom_Å": {"HSE06": 0.19, "DD-r²SCAN": 0.2, "HISS": 0.19, "r²SCAN": 0.17}, "part_of_each_relaxation_energy_from_ions_beyond_the_cell_eV": 0.28, "states": [{"charge": 0, "net_spin_μB": 0, "structure_in_HSE06": "One Li lies between the sites, with 5 O at 1.79 to 2.20 Å, 2 Hf at 2.45 to 2.82 Å and 1 Lu at 2.58 Å. One Lu lies on a 7-fold site of Hf, with 7 O at 2.19 to 2.31 Å and 1 Li at 2.58 Å. Those two atoms are 2.58 Å apart.", "relaxation_energy_eV": {"HSE06": 1.02, "DD-r²SCAN": 1.12, "HISS": 1.13, "r²SCAN": 0.87}, "phonon_energy_meV": {"HSE06": 34, "DD-r²SCAN": 34, "HISS": 35, "r²SCAN": 34}, "Huang_Rhys_factor": {"HSE06": 25.0, "DD-r²SCAN": 28.0, "HISS": 28.0, "r²SCAN": 21.0}}, {"charge": -1, "net_spin_μB": 1, "structure_in_HSE06": "One Li lies between the sites, with 5 O at 1.82 to 2.12 Å, 1 Hf at 2.45 Å and 1 Lu at 2.59 Å. One Lu lies on a 7-fold site of Hf, with 7 O at 2.19 to 2.31 Å and 1 Li at 2.59 Å. Those two atoms are 2.59 Å apart.", "relaxation_is_a_rough_one_from_an_extended_curve_in": "HSE06, DD-r²SCAN, HISS and r²SCAN", "relaxation_energy_eV": {"HSE06": 0.8, "DD-r²SCAN": 0.92, "HISS": 0.94, "r²SCAN": 0.49}, "phonon_energy_meV": {"HSE06": 30, "DD-r²SCAN": 32, "HISS": 32, "r²SCAN": 26}, "Huang_Rhys_factor": {"HSE06": 20.0, "DD-r²SCAN": 23.0, "HISS": 24.0, "r²SCAN": 11.0}}], "electron_capture": {"reaction": "Lu_Hf–Li_i(0) + e⁻ → Lu_Hf–Li_i(-1)", "centre": "neutral", "energy_released_eV": {"HSE06": 0.14, "DD-r²SCAN": 0.49, "HISS": 0.23, "r²SCAN": -0.13}, "barrier_rests_on_an_extended_curve_in": "HSE06, DD-r²SCAN, HISS and r²SCAN", "barrier_on_the_curves_eV": {"DD-r²SCAN": 0.05}, "Marcus's_barrier_eV": {"HSE06": 0.16, "DD-r²SCAN": 0.07, "HISS": 0.16, "r²SCAN": 0.24}, "absorbed_light_that_frees_the_carrier_eV": {"HSE06": 1.15, "DD-r²SCAN": 1.6, "HISS": 1.36, "r²SCAN": 0.75}, "direct_multiphonon_cross_section_at_300_K_cm²": {"HSE06": 5e-16, "DD-r²SCAN": 2.1e-14, "HISS": 6.5e-16, "r²SCAN": 2.7e-17}, "its_range_among_the_hybrids_in_decades": 1.6, "in_HSE06": {"coupling_eV_per_u½Å": 0.099, "coupling_taken_at": "Lu_Hf–Li_i(-1)", "Sommerfeld_factor_at_300_K": 1.0, "coefficient_at_300_K_cm³_per_s": 4.7e-09, "cross_section_cm²": {"150 K": 6.2e-17, "450 K": 1.4e-15}, "its_activation_energy_near_300_K_eV": 0.07}}, "hole_capture": {"reaction": "Lu_Hf–Li_i(-1) + h⁺ → Lu_Hf–Li_i(0)", "centre": "attractive", "energy_released_eV": {"HSE06": 5.58, "DD-r²SCAN": 6.09, "HISS": 6.35, "r²SCAN": 4.71}, "barrier_on_the_curves_eV": {"HSE06": "over 2.5", "DD-r²SCAN": "over 2.5", "HISS": "over 2.5", "r²SCAN": "over 2.5"}, "Marcus's_barrier_eV": {"HSE06": "over 2.5", "DD-r²SCAN": "over 2.5", "HISS": "over 2.5", "r²SCAN": "over 2.5"}, "emitted_light_eV": {"HSE06": 4.57, "DD-r²SCAN": 4.98, "HISS": 5.21, "r²SCAN": 3.84}, "its_width_at_0_K_eV": {"HSE06": 0.54, "DD-r²SCAN": 0.56, "HISS": 0.56, "r²SCAN": 0.53}, "doubts_on_the_cross_section": "In HSE06 the capture releases over three times its relaxation energy, where one vibration gives far too little, and other routes usually take over. An attractive centre often captures much faster through its hydrogen-like states.", "direct_multiphonon_cross_section_at_300_K_cm²": {"HSE06": "under 1e-24", "DD-r²SCAN": "under 1e-24", "HISS": "under 1e-24", "r²SCAN": "under 1e-24"}, "in_HSE06": {"coupling_eV_per_u½Å": 0.0079, "coupling_taken_at": "Lu_Hf–Li_i(-1)", "Sommerfeld_factor_at_300_K": 15.0}}, "agreement_between_methods": {"the_level_lies": {"in the gap's upper half": "HSE06, DD-r²SCAN and HISS", "outside the gap": "r²SCAN"}, "the_lower_barrier_on_the_curves_is": {"the electron's": "HSE06, DD-r²SCAN, HISS and r²SCAN"}, "the_electron's_capture_is": {"not inverted": "HSE06, DD-r²SCAN, HISS and r²SCAN"}, "the_hole's_capture_is": {"inverted": "HSE06, DD-r²SCAN, HISS and r²SCAN"}, "range_of_λ_among_the_hybrids_as_percent_of_its_mean": 13}, "atoms_in_HSE06": {"orbital_that_takes_the_carrier": "By Löwdin's projections at x = 0.5 and one k-point, which can make like atoms differ, it has 31% on Hf1 (mostly d), 15% on Hf3 (mostly d), 10% on Hf4 (mostly d) and 6% on Hf5 (mostly d), and 27% on the half of the atoms that is furthest from the defect.", "bonds_and_near_distances_that_change_most_Å_from_0_to_-1": ["Hf1–Hf3 3.39 → 3.23", "O11–Hf5 2.249 → 2.117", "O6–Li1 2.198 → 2.068", "O4–Li1 2.173 → 2.086", "Hf1–O4 2.109 → 2.188", "Hf1–O3 2.175 → 2.250", "Hf2–Li1 2.818 → 2.879"], "columns": "atom | place at x = 0, in Å from the defect's middle | move to x = 1, in Å | moments at x = 0 and 1, in μB | Bader charges likewise", "nearest_atoms": ["Li1 | -1.11 0.04 0.65 | 0.05 -0.04 0.09 | 0.00 0.01 | 0.87 0.87", "Lu1 | 1.11 -0.04 -0.65 | -0.01 0.00 0.00 | 0.00 0.00 | 2.21 2.21", "O1 | -0.22 1.52 0.16 | -0.01 -0.01 0.01 | 0.00 0.00 | -1.42 -1.42", "O2 | -0.84 -1.05 -0.81 | 0.00 0.01 -0.01 | 0.00 0.00 | -1.42 -1.42", "O3 | -2.93 0.95 1.07 | -0.02 -0.01 -0.01 | 0.00 0.01 | -1.44 -1.44", "O4 | -0.67 0.59 2.70 | 0.01 -0.02 0.00 | 0.00 0.01 | -1.40 -1.40", "O5 | 2.66 1.16 -1.64 | 0.00 0.00 0.00 | 0.00 0.00 | -1.41 -1.41", "O6 | -1.18 -1.87 1.72 | 0.07 0.03 -0.06 | 0.00 0.03 | -1.39 -1.41", "O7 | 1.68 -1.55 0.88 | 0.01 0.01 -0.01 | 0.00 0.00 | -1.41 -1.42", "O8 | 0.23 0.64 -2.57 | 0.00 0.00 -0.01 | 0.00 0.00 | -1.36 -1.37", "O9 | 2.15 -1.64 -1.82 | 0.00 0.01 -0.01 | 0.00 0.00 | -1.41 -1.41", "O10 | 2.16 1.06 1.09 | 0.00 0.00 0.00 | 0.00 0.00 | -1.41 -1.42", "Hf1 | -2.46 -0.51 2.61 | -0.04 -0.09 0.03 | 0.00 0.32 | 2.72 2.47", "Hf2 | -1.92 2.62 -0.15 | -0.01 -0.02 0.01 | 0.00 0.00 | 2.75 2.75", "O11 | -3.97 -1.62 3.51 | -0.17 0.04 0.07 | 0.00 0.06 | -1.40 -1.45", "Hf3 | -4.59 -3.08 2.04 | 0.07 0.03 0.02 | 0.00 0.17 | 2.77 2.66", "Hf4 | -2.80 -2.66 5.12 | -0.01 0.00 -0.04 | 0.00 0.12 | 2.77 2.70", "Hf5 | -5.04 -0.03 4.69 | 0.01 0.01 0.01 | 0.00 0.04 | 2.77 2.75"]}, "curves_in_HSE06": {"columns": "x | Q in u½Å | the cell's energy in eV above its own minimum, of Lu_Hf–Li_i(0) | of Lu_Hf–Li_i(-1). Brackets mark a point that the curve leaves out, as one charge's electrons are changing their state there or before it, and a dash one that wasn't obtained.", "points": ["-1.94 | -4.43 | 2.597 | (2.764)", "-1.41 | -3.24 | 1.397 | (1.595)", "-0.92 | -2.11 | 0.596 | (0.821)", "-0.44 | -1.01 | 0.138 | (0.380)", "0.00 | 0.00 | 0.000 | (0.239)", "0.25 | 0.57 | 0.045 | (0.214)", "0.50 | 1.14 | 0.182 | 0.122", "0.75 | 1.72 | 0.410 | 0.034", "1.00 | 2.29 | 0.733 | 0.000", "1.52 | 3.48 | 1.711 | 0.172", "1.96 | 4.48 | 2.858 | 0.617", "2.42 | 5.53 | 4.382 | 1.410", "2.89 | 6.62 | 6.305 | 2.608"]}, "host_crystal": {"primitive_cell_Å": ["5.1136 0.0000 -0.0068", "0.0000 5.1816 0.0000", "-0.8647 0.0000 5.2237"], "supercell_matrix": [[-1, 2, -1], [1, 2, 1], [2, -1, -1]], "nearest_image_Å": 12.4, "means_over_directions_in_r²SCAN": {"optical_permittivity": 4.55, "static_permittivity": 17.6, "mean_longitudinal_optical_phonon_meV": 83}, "masses_of_one_band_and_valley_in_HSE06": {"electron": {"density_of_states": 1.6, "harmonic_mean": 1.3}, "hole": {"density_of_states": 3.1, "harmonic_mean": 2.7}}}, "notes_on_the_results": {"notes_with_values_in_HSE06_unless_they_name_another_method": ["In HSE06 and r²SCAN part of the carrier's orbital lies far from the defect's middle, so its values may depend on the cell's size.", "In DD-r²SCAN the carrier changes its orbital on the defect between the minima. The curves keep to one orbital, so barriers beyond that change are less sure.", "In r²SCAN the level lies outside the gap, so one of the two charges would give up its carrier to a band."]}, "run_times": ["HSE06 relaxation and search for lower electronic states in our DFT code, 3 runs (145 atoms): 33 to 37 s each on one H100.", "HSE06 in our DFT code: both charges' relaxations, the points of both curves, and the searches for lower electronic states (145 atoms): 262 s on one H100.", "HSE06 relaxation of the perfect supercell, and band edges in the primitive cell, in our DFT code (144 atoms): 19 s on one H200.", "HSE06 electron–phonon couplings with the band edges in our DFT code (145 atoms): 112 s on one H100.", "DD-r²SCAN in our DFT code: both charges' relaxations, the points of both curves, and the searches for lower electronic states (145 atoms): 335 s on one H100.", "DD-r²SCAN relaxation of the perfect supercell, and band edges in the primitive cell, in our DFT code (144 atoms): 17 s on one H200.", "HISS in our DFT code: both charges' relaxations, the points of both curves, and the searches for lower electronic states (145 atoms): 340 s on one H100.", "HISS relaxation of the perfect supercell, and band edges in the primitive cell, in our DFT code (144 atoms): 49 s on one H200.", "r²SCAN in our DFT code: both charges' relaxations, the points of both curves, and the searches for lower electronic states (145 atoms): 1,211 s on 32 vCPUs (Intel Xeon 6975P-C).", "r²SCAN relaxation of the perfect supercell, and band edges in the primitive cell, in our DFT code (144 atoms): 20 s on 32 vCPUs (AMD EPYC)."]}